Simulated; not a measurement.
{"formula": "BaSiSe3", "space_group": "P2_1/c", "property": "spin–orbit splittings at the band edges", "method": {"name": "r²SCAN with spin–orbit coupling", "program": "dft", "known_error": "In our tests on 11 semiconductors with no atom heavier than tellurium, r²SCAN's split-off energies were typically 5% under the measured ones (in Carrier and Wei, arXiv:cond-mat/0403409), while its gaps are usually too narrow, and its spin splittings have had only one test against measurement (Sakano et al., arXiv:1205.3005)."}, "notes": ["The bands, and so the gap, were made self-consistent with spin–orbit coupling, with no atom moved.", "The crystal has an inversion, which with time reversal keeps every level twofold, so no band's spins are split.", "Coordinates of k are in the reciprocal axes of the conventional cell.", "The remaining notes are on the crystal's structure and ground state.", "The gap in r²SCAN+rVV10 is typically 20 to 30% too narrow, by our tests."], "structure": {"cell": {"a": 6.209, "b": 9.032, "c": 12.507, "beta": 107.61}, "sites": [["Ba", "4e", 0.1424, 0.1787, 0.1912], ["Si", "4e", 0.1171, 0.6048, 0.0965], ["Se", "4e", 0.0112, 0.1652, 0.9124], ["Se", "4e", 0.2062, 0.5478, 0.9343], ["Se", "4e", 0.3542, 0.5309, 0.2581]], "relaxed_in": "r²SCAN+rVV10", "starting_structure": "a calculated one from the Alexandria database"}, "values": {"r²SCAN_gap_without_the_coupling_eV": 2.67, "r²SCAN_gap_with_the_coupling_eV": 2.66, "valence_top_at": "zone-boundary point k = (0.5, 0, 0)", "conduction_bottom_at": "near k = (0.19, 0, −0.52)", "valence_spin_splitting_meV": 0, "valence_spin_splitting_coefficient_α_eV_Å": 0, "conduction_spin_splitting_meV": 0, "conduction_spin_splitting_coefficient_α_eV_Å": 0}, "ground_state": {"method": "r²SCAN+rVV10", "program": "dft", "energy_above_hull_meV_per_atom": 88, "magnetic_order": "none"}, "notes_on_the_results": {"notes": ["Without the coupling, neither edge is a threefold level that lies clear of the other bands, so no split-off energy is given.", "The remaining notes are on the crystal's structure and ground state.", "Another structure of this formula, one from Alexandria in space group C2/m, lies 65 meV per atom below the crystal."]}, "run_times": {"this_property": ["r²SCAN single point (20 atoms, 16 k-points): 26 s on 4 vCPUs (Intel Xeon).", "r²SCAN single point (20 atoms, 60 k-points): 26 s on 16 vCPUs (Intel Xeon).", "r²SCAN single point with band energies, 3 runs (20 atoms, 16 k-points): from 14 s (bands at 25 k-points) to 48 s (bands at 55 k-points) on 16 vCPUs, summing to 1.7 min.", "r²SCAN+SOC single point with band energies (20 atoms, 16 k-points, with a search for the band edges over many further k-points): 21 s on 16 vCPUs (AMD EPYC).", "Together these used 41 vCPU-minutes."]}}